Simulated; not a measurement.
{"formula": "Mg2SbO2(AsO4)", "space_group": "Cmcm", "property": "effective masses", "method": {"name": "r²SCAN without spin–orbit coupling or phonons, as the bare bands' conductivity masses, averaged over each edge's carriers at 300 K", "program": "The DFT code and BoltzTraP2 26.3.1", "known_error": "We have no test on bands as narrow as its holes', whose masses depend strongly on the functional, and whose real carriers often hop as small polarons, while in our tests the electrons' masses of 12 semiconductors were 8% off HSE06's."}, "notes": ["A carrier's mass is the harmonic mean over directions.", "The distance to the next band is the least at one k-point, among the states within 0.1 eV of the edge.", "Spin–orbit coupling on its heavy atoms can change the masses markedly.", "Coordinates of k are in the reciprocal axes of the conventional cell.", "The remaining notes are on the crystal's structure and ground state.", "The gap in r²SCAN is typically 20 to 30% too narrow, by our tests."], "values": {"electron_mass_mₑ": 0.94, "electron_masses_by_direction_mₑ": {"along c": 0.45, "along a": 1.1, "along b": 19}, "electron_density_of_states_mass_mₑ": 2.2, "effective_density_of_conduction_states_at_300_K_per_cm3": 8.2e+19, "conduction_bottom_at": "near k = (0.5, 0, 0)", "distance_to_the_next_conduction_band_eV": 1.23, "hole_mass_mₑ": 3.6, "hole_masses_by_direction_mₑ": {"along a": 1.9, "along c": 4.2, "along b": 13}, "hole_density_of_states_mass_mₑ": 5.4, "effective_density_of_valence_states_at_300_K_per_cm3": 3.2e+20, "valence_top_at": "near k = (0.5, 0, 0)", "distance_to_the_next_valence_band_eV": 0.34}, "structure": {"cell": {"a": 7.891, "b": 12.325, "c": 5.33}, "sites": [["Mg", "8g", 0.1937, 0.0949, 0.25], ["Sb", "4c", 0, 0.4168, 0.25], ["As", "4c", 0, 0.8005, 0.25], ["O", "8e", 0.3378, 0, 0], ["O", "8f", 0, 0.1158, 0.0033], ["O", "8g", 0.1758, 0.7269, 0.25]], "relaxed_in": "r²SCAN", "starting_structure": "a calculated one from the Open Quantum Materials Database"}, "ground_state": {"method": "r²SCAN", "program": "dft", "energy_above_hull_meV_per_atom": 35, "magnetic_order": "none"}, "run_times": {"this_property": ["r²SCAN single point with band energies, 6 runs (20 atoms, 48 k-points): from 7 s (bands at 44 k-points) to 19 s (bands at 320 k-points) on 16 vCPUs (AMD EPYC), summing to 87 s.", "r²SCAN single point with band energies (20 atoms, 48 k-points, bands at 1 k-point): 11 s on 4 vCPUs (AMD EPYC).", "BoltzTraP2, band interpolation and Boltzmann transport (20 atoms, 3 bands, 741 irreducible k-points): 17 s on 4 vCPUs (AMD EPYC).", "Together these used 25 vCPU-minutes."]}}